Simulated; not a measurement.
{"formula": "Pm4N2S3", "space_group": "C2/m", "property": "electric field gradients and quadrupole couplings", "method": {"name": "r²SCAN", "program": "our DFT code", "known_error": "In our tests on 74 crystals, 83 quadrupole couplings of various elements lay typically 10% from the measured ones, and within 25% four times in five, though small ones can be far off."}, "notes": ["The gradients are for atoms at rest. Vzz is the tensor's principal value of largest size. A coupling is the size of eQVzz/h, for the isotope's tabulated quadrupole moment Q (Stone, IAEA, INDC(NDS)-0833, 2021). A site's number counts its element's sites in the structure's order.", "Any hyperfine field from the 4f moments of Pm is left out.", "The remaining notes are on the crystal's structure and ground state.", "Pm is calculated as trivalent, with its 4f electrons held in the core, so their moment and levels are left out. Its PAW file is pslibrary's, regenerated with an added f projector that was set by agreement with VASP.", "The gap in r²SCAN is typically 20 to 30% too narrow, by our tests."], "caution": "Some of these results are doubtful; see the notes after them.", "structure": {"cell": {"a": 13.352, "b": 3.959, "c": 10.225, "beta": 128.94}, "sites": [["Pm", "4i", 0.2447, 0, 0.3531], ["Pm", "4i", 0.4366, 0, 0.1436], ["N", "4i", 0.3539, 0, 0.6399], ["S", "2a", 0, 0, 0], ["S", "4i", 0.1692, 0, 0.7808]], "relaxed_in": "r²SCAN", "starting_structure": "a calculated one from the Alexandria database"}, "values": {"sites": {"Pm1": {"Vzz_1e21_V_per_m2": null}, "Pm2": {"Vzz_1e21_V_per_m2": null}, "N": {"Vzz_1e21_V_per_m2": -1.78, "asymmetry": 0.14, "Vzz_axis": "at 20° to its shortest bond (to Pm)", "isotope": "14N", "quadrupole_coupling_size_MHz": 0.877, "highest_NQR_line_MHz": 0.688}, "S1": {"Vzz_1e21_V_per_m2": -1.99, "asymmetry": 0.94, "isotope": "33S", "quadrupole_coupling_size_MHz": 3.33, "highest_NQR_line_MHz": 1.9}, "S2": {"Vzz_1e21_V_per_m2": 0.46, "asymmetry": 0.87, "isotope": "33S", "quadrupole_coupling_size_MHz": 0.77, "highest_NQR_line_MHz": 0.43}}}, "ground_state": {"method": "r²SCAN", "program": "our DFT code", "energy_above_hull_meV_per_atom": 0, "magnetic_order_without_4f_moments": "none"}, "notes_on_the_results": {"notes": ["In 10²¹ V/m², Vzz comes out as +17.1 (asymmetry 0.06) at Pm1 and −14.1 (asymmetry 0.14) at Pm2. That isn't given as a value, since the 4f electrons are frozen as a round shell, which leaves out their own gradient.", "By Löwdin's projections, N's p orbital along the axis of Vzz holds 1.40 electrons, and the two across it 1.39 each on average. These counts move charge from anions to cations, so they compare only between sites with like neighbours, and to about 0.03 electron. In our tests an imbalance of under 0.2 electron followed the gradient poorly.", "Where the asymmetry is near 1, Vzz's sign and axis say little.", "The remaining notes are on the crystal's structure and ground state.", "Learned potentials relaxed some other structures of this formula and put them higher, and DFT didn't calculate them, so one may still be lower."]}, "run_times": {"this_property": ["Our DFT code, r²SCAN single point with electric field gradients (9 atoms, 180 k-points): 16 s on 4 vCPUs (Intel Xeon).", "Our DFT code, r²SCAN single point (9 atoms, 180 k-points): 40 s on 4 vCPUs (Intel Xeon).", "Together these used 3.7 vCPU-minutes."]}}